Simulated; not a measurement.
{"formula": "Cs2AuHCl6", "space_group": "I4/mmm", "property": "electric field gradients and quadrupole couplings", "method": {"name": "r²SCAN+rVV10", "program": "dft", "known_error": "These runs use's own PAW data, which differ from the ground state's."}, "notes": ["The gradients are for atoms at rest. Vzz is the tensor's principal value of largest size. A coupling is the size of eQVzz/h, for the isotope's tabulated quadrupole moment Q (Stone, IAEA, INDC(NDS)-0833, 2021). A site's number counts its element's sites in the structure's order.", "Spin–orbit coupling is left out, which can move the gradients at and beside Au. In our tests it moved some heavy elements' by next to nothing, and Bi's in Bi₂Se₃ by over half.", "Our tests had no ²H.", "The remaining notes are on the crystal's structure and ground state.", "In our tests on compounds of Rh, Ir, Pd, Pt or Au with oxygen or a halogen, the gap in r²SCAN+rVV10 was typically 30 to 50% narrower than HSE06's, which may itself be too wide."], "values": {"sites": {"Cs": {"Vzz_1e21_V_per_m2": 0.61, "asymmetry": 0.0, "isotope": "133Cs", "quadrupole_coupling_size_MHz": 0.05, "highest_NQR_line_MHz": 0.011}, "Au": {"Vzz_1e21_V_per_m2": -1.48, "asymmetry": 0.0, "Vzz_axis": "along c", "isotope": "197Au", "quadrupole_coupling_size_MHz": 19.6, "highest_NQR_line_MHz": 9.79}, "H": {"Vzz_1e21_V_per_m2": 0.43, "asymmetry": 0.0, "isotope": "2H", "quadrupole_coupling_size_MHz": 0.029, "highest_NQR_line_MHz": 0.022}, "Cl1": {"Vzz_1e21_V_per_m2": 14.0, "asymmetry": 0.0, "isotope": "35Cl", "quadrupole_coupling_size_MHz": 27.6, "highest_NQR_line_MHz": 13.8}, "Cl2": {"Vzz_1e21_V_per_m2": 27.1, "asymmetry": 0.04, "isotope": "35Cl", "quadrupole_coupling_size_MHz": 53.6, "highest_NQR_line_MHz": 26.8}}}, "structure": {"cell": {"a": 7.546, "c": 9.658}, "sites": [["Cs", "4d", 0, 0.5, 0.25], ["Au", "2a", 0, 0, 0], ["H", "2b", 0, 0, 0.5], ["Cl", "4e", 0, 0, 0.3378], ["Cl", "8h", 0.2157, 0.2157, 0]], "relaxed_in": "r²SCAN+rVV10", "starting_structure": "a calculated one, made by putting other elements into a structure from the Materials Project or the Crystallography Open Database and relaxing it with the learned potential PET-OMat"}, "ground_state": {"method": "r²SCAN+rVV10", "program": "dft", "energy_above_hull_meV_per_atom": 0, "magnetic_order": "none"}, "notes_on_the_results": {"notes": ["By Löwdin's projections in the DFT code, Au's d orbitals hold 9.25 electrons, and dxy + dx²−y² − (dxz + dyz)/2 − dz² is −0.59, with z along the axis of Vzz. These counts move charge from anions to cations, so they compare only between sites with like neighbours, and to about 0.03 electron. A positive imbalance makes Vzz more positive, but uneven p orbitals, which aren't counted, often outweigh it.", "The gradient at Au is less sure than the known error says. Those of linear gold(I) were 11 to 38% too small, and those of square-planar gold(III) up to 1.9 mm/s off, most of all where the measured one is near zero."]}, "run_times": {"this_property": ["r²SCAN+rVV10 single point with electric field gradients (10 atoms, 144 k-points): 24 s on 4 vCPUs (Intel Xeon).", "r²SCAN+rVV10 single point (10 atoms, 144 k-points): 19 s on 4 vCPUs (Intel Xeon).", "Together these used 2.9 vCPU-minutes."]}}